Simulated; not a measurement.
{"series": "Core levels after adsorption of the C2 hydrocarbons on bare Ru(0001)", "what_changes": "the order of the C–C bond", "about": "These values are gathered from the members' own records, and the series may have further members that aren't given here. A pair of members is compared in the methods that have both. The methods disagree on it if two put it in opposite orders, each by more than any stated margin, and it's otherwise too close to tell if one is within that margin. Signs are counted likewise. A percentage is null where the mean size is within the margin. Agreement between methods doesn't show that they're right.", "quantities": [{"quantity": "C 1s binding energy from the Fermi level, in eV", "methods_and_checks": ["Plane-wave PAW DFT in VASP 6.6.1, as the difference of total energies with and without a core hole, corrected on a surface for the hole's periodic images. Each functional takes the same structure, which r²SCAN+rVV10 in our DFT code relaxed, mostly from a learned potential's proposal. Each element's binding energies are tied to one measured line, so the functionals' agreement on their size shows little, and it's their changes between members that test them. The runs have a frozen core, and on our test molecules r²SCAN's 2p shifts of Al, Si, P and S were on average 6 to 7% larger than all-electron PySCF's, by up to 0.6 eV, and some metals' were off by as large a share or more. A small shift whose initial- and final-state parts nearly cancel can be off by a larger one. A member with unlike atoms of an element gives the sort that its note names. Unless the quantity names an element, that atom can be of another element from one member to the next, as the one that binds comes first. Outside metals each face has its own zero, its vacuum level, so a change of binding energy between faces includes that of their potentials, and spectra wouldn't show it as it stands. Members can differ in their site and coverage, and their own records have the known errors."], "members": [{"member": "C2H4", "note": "1s of C in C2H4, bonded to 2 H and C, and to 2 Ru of the surface", "r²SCAN": 284.29, "RPBE": 284.33, "PBEsol": 284.4}, {"member": "C2H2", "note": "1s of C in C2H2, bonded to H and C, and to 3 Ru of the surface", "r²SCAN": 283.86, "RPBE": 283.92, "PBEsol": 284.07}], "agreement": {"margin": 0.1, "all methods": {"on_each_member's_sign": {"agree": 2, "disagree": 0}, "on_each_pair's_order": {"agree": 1, "disagree": 0}}, "RPBE against r²SCAN": {"on_each_member's_sign": {"agree": 2, "disagree": 0}, "on_each_pair's_order": {"agree": 1, "disagree": 0}, "mean_difference": 0.05, "mean_absolute_difference_as_percent_of_the_mean_size": 0.0, "mean_absolute_difference_in_changes_between_members_as_percent_of_their_mean_size": 4.7}, "PBEsol against r²SCAN": {"on_each_member's_sign": {"agree": 2, "disagree": 0}, "on_each_pair's_order": {"agree": 1, "disagree": 0}, "mean_difference": 0.16, "mean_absolute_difference_as_percent_of_the_mean_size": 0.1, "mean_absolute_difference_in_changes_between_members_as_percent_of_their_mean_size": 23.3}}}, {"quantity": "shift of the named atom's line from the free molecule's, in eV", "methods_and_checks": ["Plane-wave PAW DFT in VASP 6.6.1, as the difference of total energies with and without a core hole, corrected on a surface for the hole's periodic images. Each functional takes the same structure, which r²SCAN+rVV10 in our DFT code relaxed, mostly from a learned potential's proposal. Each element's binding energies are tied to one measured line, so the functionals' agreement on their size shows little, and it's their changes between members that test them. The runs have a frozen core, and on our test molecules r²SCAN's 2p shifts of Al, Si, P and S were on average 6 to 7% larger than all-electron PySCF's, by up to 0.6 eV, and some metals' were off by as large a share or more. A small shift whose initial- and final-state parts nearly cancel can be off by a larger one. A member with unlike atoms of an element gives the sort that its note names. Unless the quantity names an element, that atom can be of another element from one member to the next, as the one that binds comes first. Outside metals each face has its own zero, its vacuum level, so a change of binding energy between faces includes that of their potentials, and spectra wouldn't show it as it stands. Members can differ in their site and coverage, and their own records have the known errors."], "members": [{"member": "C2H4", "note": "1s of C in C2H4, bonded to 2 H and C, and to 2 Ru of the surface; counted from free C2H4's C bonded to 2 H and C", "r²SCAN": -1.49, "RPBE": -1.61, "PBEsol": -1.35}, {"member": "C2H2", "note": "1s of C in C2H2, bonded to H and C, and to 3 Ru of the surface; counted from free C2H2's C bonded to H and C", "r²SCAN": -2.45, "RPBE": -2.51, "PBEsol": -2.22}], "agreement": {"margin": 0.1, "all methods": {"on_each_member's_sign": {"agree": 2, "disagree": 0}, "on_each_pair's_order": {"agree": 1, "disagree": 0}}, "RPBE against r²SCAN": {"on_each_member's_sign": {"agree": 2, "disagree": 0}, "on_each_pair's_order": {"agree": 1, "disagree": 0}, "mean_difference": -0.09, "mean_absolute_difference_as_percent_of_the_mean_size": 4.6, "mean_absolute_difference_in_changes_between_members_as_percent_of_their_mean_size": 6.3}, "PBEsol against r²SCAN": {"on_each_member's_sign": {"agree": 2, "disagree": 0}, "on_each_pair's_order": {"agree": 1, "disagree": 0}, "mean_difference": 0.185, "mean_absolute_difference_as_percent_of_the_mean_size": 9.4, "mean_absolute_difference_in_changes_between_members_as_percent_of_their_mean_size": 9.4}}}, {"quantity": "shift from the substrate's own line, of a surface atom that the species has changed, in eV", "methods_and_checks": ["Plane-wave PAW DFT in VASP 6.6.1, as the difference of total energies with and without a core hole, corrected on a surface for the hole's periodic images. Each functional takes the same structure, which r²SCAN+rVV10 in our DFT code relaxed, mostly from a learned potential's proposal. Each element's binding energies are tied to one measured line, so the functionals' agreement on their size shows little, and it's their changes between members that test them. The runs have a frozen core, and on our test molecules r²SCAN's 2p shifts of Al, Si, P and S were on average 6 to 7% larger than all-electron PySCF's, by up to 0.6 eV, and some metals' were off by as large a share or more. A small shift whose initial- and final-state parts nearly cancel can be off by a larger one. A member with unlike atoms of an element gives the sort that its note names. Unless the quantity names an element, that atom can be of another element from one member to the next, as the one that binds comes first. Outside metals each face has its own zero, its vacuum level, so a change of binding energy between faces includes that of their potentials, and spectra wouldn't show it as it stands. Members can differ in their site and coverage, and their own records have the known errors."], "members": [{"member": "C2H4", "note": "3d5/2 of surface Ru bonded to 9 Ru, and to 2 C of the species", "r²SCAN": -0.12, "RPBE": -0.12, "PBEsol": -0.11}, {"member": "C2H2", "note": "3d5/2 of surface Ru bonded to 9 Ru, and to 2 C of the species", "r²SCAN": -0.14, "RPBE": -0.13, "PBEsol": -0.13}], "agreement": {"margin": 0.1, "all methods": {"on_each_member's_sign": {"agree": 2, "disagree": 0}, "on_each_pair's_order": {"agree": 0, "disagree": 0, "too_close_to_tell": 1}}, "RPBE against r²SCAN": {"on_each_member's_sign": {"agree": 2, "disagree": 0}, "on_each_pair's_order": {"agree": 0, "disagree": 0, "too_close_to_tell": 1}, "mean_difference": 0.005, "mean_absolute_difference_as_percent_of_the_mean_size": 3.8, "mean_absolute_difference_in_changes_between_members_as_percent_of_their_mean_size": null}, "PBEsol against r²SCAN": {"on_each_member's_sign": {"agree": 2, "disagree": 0}, "on_each_pair's_order": {"agree": 0, "disagree": 0, "too_close_to_tell": 1}, "mean_difference": 0.01, "mean_absolute_difference_as_percent_of_the_mean_size": 7.7, "mean_absolute_difference_in_changes_between_members_as_percent_of_their_mean_size": null}}}]}